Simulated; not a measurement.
{"formula": "PdRuF5", "space_group": "P-1", "property": "a calculation that gave no result", "of": {"calculation": "a sum over the Fermi surface"}, "method": {"name": "a sum over the Fermi surface, for the crystal as relaxed in r²SCAN", "program": "dft"}, "notes": ["The remaining notes are on the crystal's structure and ground state.", "Without a U, r²SCAN can turn an insulating oxide or halide with moments into a metal.", "r²SCAN can give a metal moments that are too large, or that the real one lacks, and can choose the wrong order."], "caution": "The crystal's structure or ground state is in some doubt; see the notes after the results.", "structure": {"cell": {"a": 5.388, "b": 5.549, "c": 7.53, "alpha": 70.09, "beta": 69.34, "gamma": 73.59}, "sites": [["Pd", "2i", 0.4976, 0.501, 0.2478], ["Ru", "1a", 0, 0, 0], ["Ru", "1b", 0, 0, 0.5], ["F", "2i", 0.0915, 0.0772, 0.7077], ["F", "2i", 0.2695, 0.6826, 0.0108], ["F", "2i", 0.2717, 0.2019, 0.9441], ["F", "2i", 0.2734, 0.6803, 0.5142], ["F", "2i", 0.2789, 0.1946, 0.3196]], "relaxed_in": "r²SCAN", "starting_structure": "a calculated one from the Alexandria database"}, "ground_state": {"method": "r²SCAN", "program": "dft", "energy_above_hull_meV_per_atom": 78, "magnetic_order": "ferromagnetic"}, "notes_on_the_results": {"notes": ["The sums over the Fermi surface didn't settle. Its pockets are too small for the densest k-meshes that were used.", "The remaining notes are on the crystal's structure and ground state.", "The crystal's relaxation began in space group C2/c with 14 atoms in the primitive cell, and didn't keep that symmetry.", "The ground state leaves out spin–orbit coupling, which is strong on Ru, and can change or remove the moments, and with them the order and any gap."]}, "run_times": {"this_calculation": ["r²SCAN single point with band energies, 33 runs (14 atoms, 486 k-points, spin-polarised): from 38 s (bands at 514 k-points) to 69 s (bands at 621 k-points) on 16 vCPUs (AMD EPYC), summing to 30 min.", "BoltzTraP2, band interpolation and Boltzmann transport, 3 runs (14 atoms, 6 bands): from 3 s (212 irreducible k-points) to 10 s (1,542 irreducible k-points) on 4 vCPUs (AMD EPYC), summing to 16 s.", "BoltzTraP2, band interpolation and Boltzmann transport, 2 runs (14 atoms, 6 bands): 40 s (4,351 irreducible k-points) and 7.5 min (12,916 irreducible k-points) on 32 vCPUs (AMD EPYC).", "Together these used 12 vCPU-hours."]}}